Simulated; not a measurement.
{"formula": "Zn2InGa2", "space_group": "I4/mmm", "property": "surface energy and work function", "of": {"face": "(1 0 1)", "terminations": ["In, with Ga at 0.94 Å beneath it as cut", "Ga, with Zn at 0.55 Å beneath it as cut"]}, "method": {"name": "r²SCAN on a slab", "program": "dft", "known_error": "In our r²SCAN tests, work functions were 0.2 eV too low on average and up to 0.7 (37 faces of 16 crystals), and five elements' mean surface energies within 21% of measurement; compounds' are untested."}, "notes": ["The surface stress is rough: in our test on one face of a metal, it went from 0.8 to 1.9 N/m with the mesh and the thickness.", "The cut breaks 16.2 Zn–In (3.05 Å), 8.1 Ga–Ga (2.79 Å) and 8.1 Zn–Ga (2.63 Å) bonds per nm², for the two new faces together.", "The slab's two sides differ, so its energy and stress are their means, and any pair of numbers is in the order of the terminations.", "The slab is bare and stoichiometric. A learned potential (PET-OMat) chose its cut and starting positions, from which r²SCAN relaxed it, with its middle held. A reconstruction may have been missed, and no other thickness was tried."], "structure": {"cell": {"a": 3.952, "c": 11.831}, "sites": [["Zn", "4e", 0, 0, 0.3964], ["In", "2a", 0, 0, 0], ["Ga", "4d", 0, 0.5, 0.25]], "relaxed_in": "r²SCAN", "starting_structure": "a calculated one from the Alexandria database", "slab": {"atoms": 20, "thickness_A": 15.0, "surface_cell": {"a": 3.95, "b": 6.54, "gamma": 107.6}}}, "values": {"mean_surface_energy_J_per_m2": 0.7, "work_function_eV": [4.23, 4.46], "mean_tensile_surface_stress_averaged_over_directions_N_per_m": 0.6, "outer_atoms_move_out_from_slab_middle_A": [{"In": -0.19}, {"Ga": -0.16}]}, "ground_state": {"method": "r²SCAN", "program": "dft", "energy_above_hull_meV_per_atom": 55, "magnetic_order": "none"}, "notes_on_the_results": {"notes": ["Another cut of this face gives 0.66 J/m²."]}, "run_times": {"this_property": ["The learned potential PET-OMat, first guess at the structure, which DFT may not use (5 atoms): 9 s on 4 vCPUs (AMD EPYC).", "The learned potential PET-OMat, screening and relaxations of candidate slabs, 3 runs (at most 112 atoms): from 41 s (1 face) to 9.8 min (12 faces) on 16 vCPUs (AMD EPYC), summing to 11 min.", "r²SCAN relaxation in a fixed cell, 5 runs (cell with vacuum): from 14 s (15 atoms, 100 k-points, 5 steps) to 1.8 min (40 atoms, 30 k-points, 4 steps) on 16 vCPUs, summing to 4.0 min.", "r²SCAN single point, 6 runs: from 25 s (30 atoms, 98 k-points, cell with vacuum) to 69 s (40 atoms, 63 k-points, cell with vacuum) on 16 vCPUs, summing to 4.3 min.", "r²SCAN single point, 4 runs: from 63 s (5 atoms, 2,156 k-points) to 1.9 min (5 atoms, 2,340 k-points) on 4 vCPUs (Intel Xeon), summing to 6.6 min.", "Together these used 5.7 vCPU-hours.", "These runs were for 5 cuts of its faces together."]}}